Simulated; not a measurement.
{"formula": "C18H8N2", "space_group": "P2_1/c", "property": "refractive index and optical absorption", "method": {"name": "r²SCAN+rVV10 by independent particles, moved to HSE06's gap, without excitons, local fields, phonons or spin–orbit coupling", "program": "dft", "known_error": "In our tests on three crystals of molecules or rare-gas atoms the refractive index was 6 to 9% too high, partly because their relaxed cells are denser than the measured ones."}, "notes": ["Local fields, which are strong in a molecule or a molecular ion, would lower the index most along its bonds, and can halve the birefringence.", "The onsets rest on HSE06's gap, which is too narrow in such crystals, and leave out excitons, which lower a real edge and so take back much of that error, or reverse it. In our two tests, that gap lay 0.3 and 0.4 eV above the measured edge of absorption.", "Coordinates of k are in the reciprocal axes of the conventional cell.", "The remaining notes are on the crystal's structure and ground state.", "In a crystal of molecules, the gap in r²SCAN+rVV10 was typically 35 to 45% narrower than by G₀W₀ in our tests."], "values": {"refractive_index_at_long_wavelengths": 2.43, "electronic_permittivity": 5.91, "refractive_index_at_589_nm": 3.04, "refractive_index_at_589_nm_by_polarisation": {"at 22° from a": 1.63, "along b": 2.58, "at 34° from c": 4.28}, "birefringence_at_long_wavelengths": 1.7, "birefringence_at_589_nm": 2.652, "abbe_number": null, "onset_of_direct_absorption_at_1_per_μm_eV": 2.68, "onset_above_band_gap_eV": 0.01, "onset_of_direct_absorption_at_10_per_μm_eV": 2.68, "direct_absorption_at_589_nm_per_μm": 0, "efficiency_of_an_ideal_solar_cell_0.5_μm_thick_by_direct_absorption_percent": 9.2}, "structure": {"cell": {"a": 3.708, "b": 17.658, "c": 9.701, "beta": 101.58}, "sites": [["C", "4e", 0.0044, 0.0985, 0.1278], ["C", "4e", 0.0685, 0.7496, 0.3308], ["C", "4e", 0.0905, 0.0165, 0.5582], ["C", "4e", 0.1742, 0.1352, 0.2497], ["C", "4e", 0.2148, 0.6412, 0.4792], ["C", "4e", 0.2504, 0.7192, 0.4574], ["C", "4e", 0.2596, 0.0463, 0.6669], ["C", "4e", 0.3989, 0.607, 0.6046], ["C", "4e", 0.4382, 0.0778, 0.7861], ["H", "4e", 0.0402, 0.0382, 0.1155], ["H", "4e", 0.0931, 0.6904, 0.8101], ["H", "4e", 0.3472, 0.1036, 0.3339], ["H", "4e", 0.4223, 0.7534, 0.5376], ["N", "4e", 0.1406, 0.2093, 0.2717]], "relaxed_in": "r²SCAN+rVV10", "starting_structure": "a measured one from the Crystallography Open Database"}, "ground_state": {"method": "r²SCAN+rVV10", "program": "dft", "energy_above_hull_meV_per_atom": 477, "magnetic_order": "none"}, "notes_on_the_results": {"notes": ["Every transition is moved up by 0.58 eV, which makes the least direct gap 2.68 eV, as in HSE06. That is also its band gap, to within 0.02 eV.", "The transition across r²SCAN+rVV10's least direct gap, at the zone-boundary point k = (0, 0.5, 0.5), is allowed: its Kane energy 2|p|²/m is 3.89 eV, as a mean over polarisations. Several states lie at each end, and the Kane energy is summed over those at one end.", "The polarisations' onsets lie close together: their spread, from where one reaches 1 per μm to where all do, is 0.07 eV.", "Up to 10 eV, the mean ε₂, smoothed by 0.1 eV, has 6 peaks, of which the lowest in energy and the most prominent are 28 at 2.9 eV, 18 at 3.5 eV, 3.7 at 6.2 eV and 1.5 at 7.9 eV.", "The mean index rises by 1.2268 from 656 to 486 nm, for an Abbe number of 1.7, which doesn't count, since the crystal absorbs at or near those wavelengths.", "Sunlight (AM1.5G) offers 4.3 mA/cm² above the band gap of 2.67 eV, of which a film 500 nm thick on a mirror, with no reflection at its front, absorbs 4.2. With only the radiative loss of a perfect absorber with that gap, a film's efficiency would be 9.2%."]}, "run_times": {"this_property": ["HSE06 single point with band energies (56 atoms, 20 k-points, bands at 8 k-points): 51 s on 32 vCPUs (Intel Xeon).", "r²SCAN+rVV10 single point with independent-particle optics (56 atoms, 28 k-points, 234 bands, k·p interpolation between the k-points): 29 s on 16 vCPUs (AMD EPYC).", "r²SCAN+rVV10 single point with independent-particle optics (56 atoms, 28 k-points, 1 k-point for the optics, 75 empty bands): 42 s on 16 vCPUs (Intel Xeon).", "Together these used 46 vCPU-minutes."]}}